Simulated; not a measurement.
{"formula": "Ba3Cu2Al7", "space_group": "R-3m", "property": "relaxed structure and formation energy", "method": {"name": "r²SCAN", "program": "dft", "known_error": "On alloys and other crystals with few anions or none in our tests, it missed measured formation enthalpies by 0.05 eV per atom and volumes by 1.5% on average. Its competing phases and elements may have used any of our builds. Put on one zero, their energies agreed within 0.13 meV per atom in nine of ten, but about one magnetic run in fifty ended in another state."}, "notes": ["A learned potential took the relaxation's first steps, and DFT finished it. No distortion of lower symmetry was looked for, except any that an order of spins or orbitals brings, so the crystal may be unstable against one.", "The hull is built from a list of measured and predicted phases of these elements, in the same method. Most of those were relaxed by a learned potential and then loosely by DFT, which in a few left the potential's cell as it was.", "In our tests the cohesive energies of 22 transition metals missed by 0.4 eV per atom on average, and a compound carries its elements' errors in proportion.", "The states at the Fermi level are averaged over about 0.1 eV.", "A label such as Ba1 counts that element's sites, in the structure's order.", "The formation energy is relative to bcc Ba, fcc Cu and fcc Al.", "Our list of phases has no other structure of this formula, so none was compared."], "values": {"formation_energy_eV_per_atom": -0.227, "energy_above_hull_meV_per_atom": 89, "cohesive_energy_eV_per_atom": 3.48, "band_gap_eV": 0.0, "states_at_fermi_level_per_eV_per_atom": 0.43, "unenhanced_sommerfeld_coefficient_mJ_per_K2_per_mol_of_atoms": 1.02, "density_g_per_cm3": 4.47, "volume_Å3_per_atom": 22.54, "magnetic_order": "none", "dimensions_of_bonding": 3, "is_polar": false, "nearest_neighbours_Å": {"Cu–Al": 2.55, "Al–Al": 2.96, "Ba–Cu": 3.43, "Ba–Al": 3.48}, "neighbours": {"Ba1": "6 Cu at 3.43 Å, 12 Al at 3.54 Å and 2 Ba at 3.83 Å", "Ba2": "12 Al (3 at 3.48, 6 at 3.52 and 3 at 3.56 Å) and 4 Ba (3 at 3.64 and 1 at 3.83 Å)", "Cu": "6 Al (3 at 2.55 and 3 at 2.61 Å), 3 Ba at 3.43 Å and 3 Cu at 3.43 Å", "Al1": "6 Al at 3.04 Å and 6 Ba at 3.48 Å [icosahedron]", "Al2": "2 Cu at 2.55 and 2.61 Å (83° apart), 5 Al (2 at 2.96, 2 at 2.97 and 1 at 3.04 Å) and 5 Ba (2 at 3.52, 2 at 3.54 and 1 at 3.56 Å)"}, "lowest_mixture_of_other_formulas": [{"formula": "BaCu2Al3", "space_group": "Cmcm", "share_of_atoms": 0.5, "formation_energy_eV_per_atom": -0.336, "structure_is_from": "OQMD"}, {"formula": "Ba21Al40", "space_group": "P31m", "share_of_atoms": 0.462, "formation_energy_eV_per_atom": -0.298, "structure_is_from": "the Materials Project"}, {"formula": "BaAl4", "space_group": "I4/mmm", "share_of_atoms": 0.038, "formation_energy_eV_per_atom": -0.28, "structure_is_from": "the Materials Project"}], "energy_above_that_mixture_meV_per_atom": 89}, "structure": {"cell": {"a": 5.932, "c": 26.628}, "sites": [["Ba", "3a", 0, 0, 0], ["Ba", "6c", 0, 0, 0.1437], ["Cu", "6c", 0, 0, 0.3349], ["Al", "3b", 0, 0, 0.5], ["Al", "18h", 0.1662, 0.8338, 0.2609]], "relaxed_in": "r²SCAN", "before_relaxation": {"source": "a calculated one from the Open Quantum Materials Database", "space_group": "R-3m", "cell": {"a": 5.914, "c": 26.883}, "sites": [["Ba", "3a", 0, 0, 0], ["Ba", "6c", 0, 0, 0.1433], ["Cu", "6c", 0, 0, 0.3351], ["Al", "3b", 0, 0, 0.5], ["Al", "18h", 0.1653, 0.8347, 0.2596]]}}, "notes_on_the_results": {"notes": ["The relaxed crystal is itself among the listed phases, one built by analogy with a form of Ca₃Cu₂Al₇.", "No moments survive from a start with parallel spins."]}, "run_times": {"relaxation_and_ground_state": ["The learned potential PET-MAD, first guess at the structure, which DFT may not use (12 atoms): 11 s on 4 vCPUs (Intel Xeon).", "r²SCAN single point, 4 runs (12 atoms): from 11 s (32 k-points, spin-polarised) to 33 s (196 k-points, spin-polarised, light settings) on 4 vCPUs (Intel Xeon), summing to 82 s.", "r²SCAN relaxation (12 atoms, 196 k-points, 6 steps): 29 s on 16 vCPUs (Intel Xeon).", "r²SCAN single point with band energies (12 atoms, 196 k-points, bands at 98 k-points): 8 s on 16 vCPUs (Intel Xeon).", "Together these used 16 vCPU-minutes."]}}